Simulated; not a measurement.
{"formula": "Al2Si2O7", "space_group": "C2/m", "property": "point defect", "of": {"defect": "P on Si's site"}, "method": {"name": "r²SCAN supercell at one k-point, searched from several starting structures in PBEsol, corrected for its size, and set against HSE06's band edges", "program": "VASP 6.6.1, with our DFT code for the band edges and the permittivity, and pydefect 0.10.1 for the correction"}, "notes": ["Charges from +1 to −1 were calculated, in a supercell of 88 atoms whose images lie 9.7 Å apart. There, at one mean-value k-point, away from Γ, VASP relaxed eleven defect structures with PBEsol, and then, with r²SCAN, the best at each charge that the defect held. A relaxation stops, often at its first step in the second functional, once it is predicted to gain under 4 meV more in the first or 8 meV in the second, and that gain is counted. One that runs out of steps may have up to 50 meV left. The size correction (after Kumagai and Oba) uses a static permittivity of 7.7 to 18.7 by axis.", "Only the nearest neighbours are listed, so longer bonds may be left out.", "The remaining notes are on the crystal's structure and ground state.", "The gap in r²SCAN is typically 20 to 30% too narrow, by our tests."], "caution": "Some of these results are doubtful; see the notes after them.", "structure": {"cell": {"a": 6.014, "b": 7.963, "c": 4.63, "beta": 104.07}, "sites": [["Al", "4g", 0, 0.3137, 0], ["Si", "4i", 0.233, 0, 0.4004], ["O", "2c", 0, 0, 0.5], ["O", "4i", 0.413, 0, 0.7333], ["O", "8j", 0.2307, 0.1702, 0.2038]], "relaxed_in": "r²SCAN", "starting_structure": "a calculated one from the Open Quantum Materials Database"}, "values": {"stable_charges": null, "transition_levels": null, "formation_energy_with_fermi_level_at_valence_band_top_eV": null, "formation_energy_with_fermi_level_in_mid_gap_eV": null}, "ground_state": {"method": "r²SCAN", "program": "our DFT code", "energy_above_hull_meV_per_atom": 81, "magnetic_order": "none"}, "notes_on_the_results": {"notes": ["The perfect crystal gains by a distortion that a defect or a carrier set off in another calculation, so it is probably unstable at 0 K, and these numbers are for the undistorted form.", "The band edges are HSE06's, by our DFT code, 7.3 eV apart. Aligned by the mean electrostatic potential, HSE06's valence-band top lies 0.89 eV below r²SCAN's, and its conduction-band bottom 0.18 eV above r²SCAN's, whose gap is 6.23 eV with the supercell's settings. Unless it is said below, a deep level stays put while those edges move, so its depth changes by that edge's shift.", "The defect's levels aren't settled, since at a charge of −1 the whole cell rearranged. Started from the same rearrangement, the perfect supercell gains nothing that matters in PBEsol, so the rearrangement is the defect's own, and reaches too far for this cell.", "The study goes on without counting those runs of the defect, so none of the numbers below is settled. As the Fermi level rises through the gap, the defect's charge goes from +1 to −1. (+1/−1) lies 5.80 eV above the valence-band top and 1.50 eV below the conduction-band bottom. It takes more than one electron at once (negative U), and there the charge 0 lies 0.67 eV higher. A missing state could only deepen the donor level.", "At a charge of +1, it has 4 O at 1.50 to 1.58 Å, where Si had 4 O at 1.58 to 1.65 Å, and lies 0.4 Å off the site. At a charge of −1, it has 4 O at 1.61 to 1.72 Å, where Si had 4 O at 1.58 to 1.65 Å, and lies 0.4 Å off the site, and 6 O atoms have moved 0.5 to 0.7 Å off their sites.", "Formation energy, not settled: −0.56 eV with the Fermi level in mid-gap (−4.20 eV at the valence-band top and 0.10 eV at the conduction-band bottom), under the conditions of growth that favour the defect most, with chemical potentials, counted from the elements at 0 K, of 0.00 eV for P and −1.97 eV for Si, in equilibrium with elemental P, solid SiO₂ from the Materials Project, solid Al₂SiO₅ from the Materials Project and solid AlPO₄ from the Materials Project. Where the energy is below zero, the defect would form until it had moved the Fermi level. These energies put the crystal 81 meV per atom above its competing phases of other formulas, so it is taken as level with them, which narrows the chemical potentials' range or fixes them.", "At a charge of −1 at least one starting structure didn't settle, or rearranged the whole cell, and is left out.", "These further numbers aren't settled. Another state at a charge of −1 isn't counted, since the whole cell rearranged. If it is counted, then by r²SCAN's own states, at +1, 0 and −1, (+1/−1) lies 1.67 eV below the conduction-band bottom.", "The remaining notes are on the crystal's structure and ground state.", "Another structure of this formula, one from the Materials Project in space group C2/c, lies 73 meV per atom below the crystal."], "on_the_method": {"known_error": "Twenty donors' levels were 0.15 eV from measured ones on average, but the seven deeper than 0.1 eV were 0.4 off and the worst 1.4; formation energies were 0.5 eV off for Schottky and Frenkel pairs, nearly all in halides, and a like calculation of neutral oxygen vacancies was 0.8 eV off."}}, "run_times": {"this_property": ["Our DFT code, r²SCAN single point (11 atoms, 80 k-points): 5 s on 4 vCPUs (AMD EPYC).", "Our DFT code, HSE06 single point with band energies (11 atoms, 48 k-points, bands at 1 k-point): 17 s on 16 vCPUs (AMD EPYC).", "Our DFT code, r²SCAN single point with band energies (11 atoms, 192 k-points, bands at 4 k-points): 8 s on 4 vCPUs (AMD EPYC).", "Our DFT code, r²SCAN DFPT Γ-point phonons, permittivity and Born charges with their ground state (11 atoms, 80 k-points, further k-points of its own for the field's response): 12 s on 16 vCPUs (AMD EPYC).", "pydefect, finite-size charge corrections, 11 runs: 2 to 3 s each on 4 vCPUs (AMD EPYC), summing to 28 s.", "Its runs, timed or not, include those on the perfect crystal, and any on an element, but not those behind its hull of competing phases."]}}